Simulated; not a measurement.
{"subject": "A step of wet etching: the Si–N bond of Si(SiH₃)(NH₂)₂–NHSiH₃, attacked in water by F⁻, with 3 further water molecules", "context": "The cluster is a free molecule that stands for one site of silicon-rich nitride, with no lattice to hold it. The etchant is met in ammonium fluoride and buffered HF. Clusters and etchants are crossed systematically, so this needn't be a workable etch, and one step's rate isn't a film's etch rate.", "cluster_smiles": "N[Si:1](N)([SiH3])[NH:2][SiH3]", "etchant_smiles": "[F-:3]", "numbered_atoms": "1 is the centre, 2 leaves it, and 3 or an atom like it attacks. Protons on N, O, S and halogens are free to move, so the names are of the starting forms.", "total_charge": -1, "method": {"search": "A learned potential (OrbMol-v2), with a correction for the solvent that we fitted to DFT, searched at random for the complexes, intermediates and saddles, with protons passing directly or by way of the other molecules. It kept only paths on which the named etchant breaks the named bond, though a water may bind the centre too, and which leave the cluster's other bonds whole. So an attack by another of the molecules, on another bond or on a capping group may be faster. Most of that search ran on a quicker network that we taught to copy the potential, which then refined the lowest. All structures are closed shells, so no path by way of radicals, or of the solid's own electrons and holes, was searched.", "structures_and_vibrations": "B3LYP-D4 in PySCF, in a C-PCM continuum of water with SMD's radii (but at least 2 Å for metals), then converged the lowest candidates, followed each saddle downhill to both its ends by relaxations in short steps, and gave the vibrations, by differences of its forces. Its basis is def2-SVP on H to F, and def2-TZVP on heavier atoms without the main groups' f functions, with diffuse functions on N, chalcogens and halogens. Every structure, vibration and energy here is from DFT or beyond. ", "energies": "Final energies are single points by PySCF, in the def2-TZVPD basis with density fitting, in SMD's continuum of water at 25 °C, with SMD18's radii for Br and I and at least 2 Å for each metal. Elements past Kr have def2's scalar-relativistic core potentials, and there is no other relativity, no spin–orbit coupling and no counterpoise correction. The second continuum is C-PCM, with 1.2 times the van der Waals radii (1.32 Å for H, and at least 2.4 Å for metals) and no surface tensions. The values in a vacuum are on the same structures. There most ions with two or more negative charges don't bind their last electrons, which only the basis holds in. CCSD(T) is a composite estimate of its basis limit in a vacuum, with ωB97M-V's solvation energy added: Hartree–Fock in quadruple zeta, MP2's correlation extrapolated from triple and quadruple zeta (both by PySCF), and Psi4's DLPNO-CCSD(T) less its local MP2 in triple zeta, with its normal cut-offs, but for a tight one on pairs and looser ones on triples. The bases are jun-cc-pV(n+d)Z for H, B to F and Al to Cl, cc-pwCVnZ for the d block, and aug-cc-pwCVnZ less its highest diffuse shell for the heavier p block, with core potentials from Cu on. The d block's outer cores and the heavier p block's d shells are correlated, and other cores are frozen. On 14 small reactions of ours, the local approximation was 0.014 eV (0.6% of their mean size) from canonical CCSD(T) on average, and at most 0.04 eV (3%), and bound every complex a little too weakly.", "charges_and_bond_orders": "Charges, Wiberg's bond orders (both in intrinsic atomic orbitals) and frontier levels are ωB97M-V's in SMD. Atoms are numbered by their lines in that point's own structure, and angles are in degrees.", "free_energies": "A free energy adds to each method's energy the zero-point and thermal terms of a rigid rotor and harmonic oscillator, with Grimme's free-rotor entropy for soft modes, at 1 mol/L. Each state is the lowest arrangement that was found for it, with no symmetry number or entropy of conformers, so values are for one bond. Changes of conformer and of hydrogen bonds, the moves of protons away from an intermediate's centre or within the reactants' and products' complexes, and a metal's uptake of water are all taken to be fast.", "barriers_and_rates": "The barrier is the largest rise in free energy along the path, from the separate reactants, their complex, or any intermediate that is reached before that rise's top. B3LYP-D4, with estimated thermal terms, judges which minima off the path are so reached. But where such a minimum seemed deep enough to raise the barrier, and its way in lay within about 30 kJ/mol of that top, ωB97M-V at 25 °C settles it for all methods. Every method's barrier is along the path that is lowest by ωB97M-V, which needn't be its own lowest. Rates are Eyring's, with no tunnelling or recrossing. The continuum is that of pure water at 25 °C at every temperature, which is a rough stand-in for a hot or concentrated bath, and its own entropy is counted in the energy. Bringing molecules together costs a gas's entropy here, so a barrier from the separate reactants probably grows too fast with temperature, by roughly 15 kJ/mol in 100 K, and these rates give no reliable activation energy."}, "known_errors": "These calculations missed their check against measurements, in every method. On 31 measured rates of molecules in water, ωB97M-V's barriers are 13 kJ/mol (17%) off on average, which is over a hundredfold in rate. It orders 49 of 53 clearly different pairs of molecules' rates rightly, but its differences are about as far off as the measured ones are large. Against 19 etch rates of Si, Ge and their compounds, each taken as one site's barrier, it's 27 kJ/mol (30%) off, and orders only 16 of 21 clear pairs rightly, so it doesn't predict selectivities. Its 22 activation energies are 30 kJ/mol (51%) too low on average. No molecule tested an oxidation, fluoride's attack on Si, or any bond of Si or Ge but Si–O, and nothing tested HfO₂, ZrO₂, a low-k film or any III–V compound but AlN. For Si–N bonds, ωB97M-V's barriers are 38 kJ/mol (40%) too low on average against six etch rates of silicon nitride, and they wrongly make it faster than silica in dilute HF. In our own tests, three new searches in place of the one, with an earlier and less thorough way of following them up, moved 102 barriers by 4 kJ/mol (6%) on average, 13 of them by over 10, and by at most 26. Converging and vibrating the structures again in a triple-zeta basis on every atom moved 21 smaller cases' barriers by 1.2 kJ/mol (1.4%) on average, and by at most 4. The forces leave out the grid's response. Adding it, on a finer grid, moved 34 structures' free energies by 0.3 kJ/mol on average (0.4% of a typical barrier), and by at most 3.", "separate_reactants": {"about": "The zero of every level is the cluster alone at 1 mol/L, and the etchant together with its waters at 1 mol/L, each in the continuum.", "cluster": {"centre": "Si2", "centre's_charge": 1.38, "centre's_neighbours": [{"atoms": "Si2–N5", "group": "NH(Si), which leaves", "length_ang": 1.729, "bond_order": 0.77, "charge": -1.19, "hydrogen_bonds_accepted": 0}, {"atoms": "Si2–N1", "group": "NH₂", "length_ang": 1.723, "bond_order": 0.83, "charge": -1.04, "hydrogen_bonds_accepted": 0, "angle_from_the_leaving_atom": 106}, {"atoms": "Si2–N3", "group": "NH₂", "length_ang": 1.726, "bond_order": 0.81, "charge": -1.04, "hydrogen_bonds_accepted": 0, "angle_from_the_leaving_atom": 103}, {"atoms": "Si2–Si4", "group": "SiH₃", "length_ang": 2.352, "bond_order": 0.91, "charge": 0.29, "angle_from_the_leaving_atom": 114}], "highest_filled_eV": -9.149, "lowest_empty_eV": 0.913}, "etchant_with_its_waters": {"molecules": "F⁻ + 3 H₂O", "highest_filled_eV": -11.043, "imaginary_modes_counted_as_real_per_cm": ["44i"]}}, "mechanism": "associative: the centre takes a new group, and the bond breaks afterwards", "lowest_path_found": [{"point": "the reactants' complex", "molecules": "Si₃H₁₁N₃ + F⁻ + 3 H₂O", "free_energy_at_25_C_kJ_per_mol": {"ωB97M-V": 26.4, "PBE0-D3(BJ)": 20.0, "r²SCAN-D4": 17.3, "LC-ωPBE-D3(BJ)": 28.2, "CCSD(T)": 28.1, "ωB97M-V in C-PCM": 32.9}, "energy_without_thermal_terms_by_ωB97M-V_kJ_per_mol": -47.1, "centre": "Si2", "centre's_charge": 1.38, "centre's_neighbours": [{"atoms": "Si2–N5", "group": "NH(Si), which leaves", "length_ang": 1.715, "bond_order": 0.84, "charge": -1.18, "hydrogen_bonds_accepted": 0}, {"atoms": "Si2–N1", "group": "NH₂", "length_ang": 1.742, "bond_order": 0.77, "charge": -1.01, "hydrogen_bonds_accepted": 1, "angle_from_the_leaving_atom": 110}, {"atoms": "Si2–N3", "group": "NH₂", "length_ang": 1.742, "bond_order": 0.77, "charge": -1.01, "hydrogen_bonds_accepted": 1, "angle_from_the_leaving_atom": 110}, {"atoms": "Si2–Si4", "group": "SiH₃", "length_ang": 2.355, "bond_order": 0.9, "charge": 0.28, "angle_from_the_leaving_atom": 110}], "imaginary_modes_counted_as_real_per_cm": ["8i"]}, {"point": "saddle 1", "what": "Between the two ends of its descents, Si2–F7 forms.", "unstable_mode_per_cm": "88i", "that_mode_mostly_changes": ["Si2–F7"], "free_energy_at_25_C_kJ_per_mol": {"ωB97M-V": 58.8, "PBE0-D3(BJ)": 59.5, "r²SCAN-D4": 51.8, "LC-ωPBE-D3(BJ)": 65.9, "CCSD(T)": 67.4, "ωB97M-V in C-PCM": 59.4}, "energy_without_thermal_terms_by_ωB97M-V_kJ_per_mol": -22.0, "centre": "Si2", "centre's_charge": 1.37, "centre's_neighbours": [{"atoms": "Si2–N5", "group": "NH(Si), which leaves", "length_ang": 1.763, "bond_order": 0.73, "charge": -1.19, "hydrogen_bonds_accepted": 0}, {"atoms": "Si2–N1", "group": "NH₂", "length_ang": 1.751, "bond_order": 0.76, "charge": -1.0, "hydrogen_bonds_accepted": 1, "angle_from_the_leaving_atom": 103}, {"atoms": "Si2–N3", "group": "NH₂", "length_ang": 1.756, "bond_order": 0.75, "charge": -0.99, "hydrogen_bonds_accepted": 1, "angle_from_the_leaving_atom": 100}, {"atoms": "Si2–Si4", "group": "SiH₃", "length_ang": 2.335, "bond_order": 0.9, "charge": 0.33, "angle_from_the_leaving_atom": 105}, {"atoms": "Si2–F7", "group": "F", "length_ang": 2.371, "bond_order": 0.15, "charge": -0.74, "hydrogen_bonds_accepted": 1, "angle_from_the_leaving_atom": 177}]}, {"point": "intermediate 1", "what": "an adduct", "molecules": "Si₃H₁₁N₃F⁻ + 3 H₂O", "free_energy_at_25_C_kJ_per_mol": {"ωB97M-V": 34.8, "PBE0-D3(BJ)": 36.6, "r²SCAN-D4": 28.0, "LC-ωPBE-D3(BJ)": 46.6, "CCSD(T)": 39.0, "ωB97M-V in C-PCM": 32.6}, "energy_without_thermal_terms_by_ωB97M-V_kJ_per_mol": -48.1, "centre": "Si2", "centre's_charge": 1.47, "centre's_neighbours": [{"atoms": "Si2–N5", "group": "NH(Si), which leaves", "length_ang": 1.757, "bond_order": 0.74, "charge": -1.17, "hydrogen_bonds_accepted": 0}, {"atoms": "Si2–N1", "group": "NH₂", "length_ang": 1.773, "bond_order": 0.73, "charge": -0.99, "hydrogen_bonds_accepted": 1, "angle_from_the_leaving_atom": 121}, {"atoms": "Si2–N3", "group": "NH₂", "length_ang": 1.778, "bond_order": 0.72, "charge": -0.99, "hydrogen_bonds_accepted": 1, "angle_from_the_leaving_atom": 120}, {"atoms": "Si2–Si4", "group": "SiH₃", "length_ang": 2.46, "bond_order": 0.77, "charge": 0.14, "angle_from_the_leaving_atom": 95}, {"atoms": "Si2–F7", "group": "F", "length_ang": 1.823, "bond_order": 0.36, "charge": -0.64, "hydrogen_bonds_accepted": 1, "angle_from_the_leaving_atom": 87}]}, {"point": "saddle 2", "what": "Between the two ends of its descents, H24 moves from O9 to N5.", "unstable_mode_per_cm": "960i", "that_mode_mostly_changes": ["O9–H24", "N5–H24"], "free_energy_at_25_C_kJ_per_mol": {"ωB97M-V": 65.1, "PBE0-D3(BJ)": 61.6, "r²SCAN-D4": 50.6, "LC-ωPBE-D3(BJ)": 67.5, "CCSD(T)": 72.8, "ωB97M-V in C-PCM": 65.4}, "energy_without_thermal_terms_by_ωB97M-V_kJ_per_mol": -3.7, "note": "By ωB97M-V, with the thermal terms, it lies under a neighbouring minimum, and so is no barrier from that side.", "centre": "Si2", "centre's_charge": 1.43, "centre's_neighbours": [{"atoms": "Si2–N5", "group": "NH₂(Si), which leaves", "length_ang": 1.971, "bond_order": 0.47, "charge": -1.04, "hydrogen_bonds_accepted": 0}, {"atoms": "Si2–N1", "group": "NH₂", "length_ang": 1.758, "bond_order": 0.74, "charge": -1.0, "hydrogen_bonds_accepted": 1, "angle_from_the_leaving_atom": 91}, {"atoms": "Si2–N3", "group": "NH₂", "length_ang": 1.737, "bond_order": 0.79, "charge": -1.03, "hydrogen_bonds_accepted": 0, "angle_from_the_leaving_atom": 89}, {"atoms": "Si2–Si4", "group": "SiH₃", "length_ang": 2.367, "bond_order": 0.86, "charge": 0.25, "angle_from_the_leaving_atom": 94}, {"atoms": "Si2–F7", "group": "F", "length_ang": 1.77, "bond_order": 0.43, "charge": -0.67, "hydrogen_bonds_accepted": 0, "angle_from_the_leaving_atom": 179}], "other_changing_bonds": [{"atoms": "N5–H24", "length_ang": 1.243, "bond_order": 0.48}, {"atoms": "O9–H24", "length_ang": 1.285, "bond_order": 0.37}]}, {"point": "intermediate 2", "what": "an adduct", "molecules": "Si₃H₁₂N₃F + OH⁻ + 2 H₂O", "free_energy_at_25_C_kJ_per_mol": {"ωB97M-V": 66.6, "PBE0-D3(BJ)": 65.3, "r²SCAN-D4": 57.1, "LC-ωPBE-D3(BJ)": 68.9, "CCSD(T)": 73.3, "ωB97M-V in C-PCM": 72.0}, "energy_without_thermal_terms_by_ωB97M-V_kJ_per_mol": -11.3, "centre": "Si2", "centre's_charge": 1.44, "centre's_neighbours": [{"atoms": "Si2–N5", "group": "NH₂(Si), which leaves", "length_ang": 2.056, "bond_order": 0.4, "charge": -0.97, "hydrogen_bonds_accepted": 0}, {"atoms": "Si2–N1", "group": "NH₂", "length_ang": 1.751, "bond_order": 0.75, "charge": -1.01, "hydrogen_bonds_accepted": 1, "angle_from_the_leaving_atom": 89}, {"atoms": "Si2–N3", "group": "NH₂", "length_ang": 1.732, "bond_order": 0.8, "charge": -1.03, "hydrogen_bonds_accepted": 0, "angle_from_the_leaving_atom": 87}, {"atoms": "Si2–Si4", "group": "SiH₃", "length_ang": 2.362, "bond_order": 0.87, "charge": 0.26, "angle_from_the_leaving_atom": 92}, {"atoms": "Si2–F7", "group": "F", "length_ang": 1.74, "bond_order": 0.46, "charge": -0.66, "hydrogen_bonds_accepted": 0, "angle_from_the_leaving_atom": 178}]}, {"point": "saddle 3", "what": "Between the two ends of its descents, Si2–N5 breaks.", "unstable_mode_per_cm": "27i", "that_mode_mostly_changes": ["Si2–N5"], "free_energy_at_25_C_kJ_per_mol": {"ωB97M-V": 76.7, "PBE0-D3(BJ)": 79.3, "r²SCAN-D4": 69.2, "LC-ωPBE-D3(BJ)": 85.4, "CCSD(T)": 84.4, "ωB97M-V in C-PCM": 83.8}, "energy_without_thermal_terms_by_ωB97M-V_kJ_per_mol": 7.1, "centre": "Si2", "centre's_charge": 1.47, "centre's_neighbours": [{"atoms": "Si2–N5", "group": "NH₂(Si), which leaves", "length_ang": 2.656, "bond_order": 0.14, "charge": -1.01, "hydrogen_bonds_accepted": 0}, {"atoms": "Si2–N1", "group": "NH₂", "length_ang": 1.719, "bond_order": 0.81, "charge": -1.04, "hydrogen_bonds_accepted": 0, "angle_from_the_leaving_atom": 82}, {"atoms": "Si2–N3", "group": "NH₂", "length_ang": 1.731, "bond_order": 0.78, "charge": -1.01, "hydrogen_bonds_accepted": 1, "angle_from_the_leaving_atom": 82}, {"atoms": "Si2–Si4", "group": "SiH₃", "length_ang": 2.343, "bond_order": 0.9, "charge": 0.29, "angle_from_the_leaving_atom": 78}, {"atoms": "Si2–F7", "group": "F", "length_ang": 1.667, "bond_order": 0.55, "charge": -0.62, "hydrogen_bonds_accepted": 0, "angle_from_the_leaving_atom": 179}]}, {"point": "the products' complex", "molecules": "Si₂H₈N₂OF⁻ + SiH₅N + 2 H₂O", "free_energy_at_25_C_kJ_per_mol": {"ωB97M-V": 10.5, "PBE0-D3(BJ)": 16.1, "r²SCAN-D4": -1.9, "LC-ωPBE-D3(BJ)": 23.8, "CCSD(T)": 18.7, "ωB97M-V in C-PCM": 15.7}, "energy_without_thermal_terms_by_ωB97M-V_kJ_per_mol": -75.5, "centre": "Si2", "centre's_charge": 1.46, "centre's_neighbours": [{"atoms": "Si2–N5", "group": "NH₂(Si), which leaves", "length_ang": 3.65, "bond_order": 0, "charge": -1.03, "hydrogen_bonds_accepted": 1}, {"atoms": "Si2–N1", "group": "NH₂", "length_ang": 1.763, "bond_order": 0.72, "charge": -1.01, "hydrogen_bonds_accepted": 1}, {"atoms": "Si2–N3", "group": "NH₃", "length_ang": 2.223, "bond_order": 0.29, "charge": -0.79, "hydrogen_bonds_accepted": 0}, {"atoms": "Si2–Si4", "group": "SiH₃", "length_ang": 2.358, "bond_order": 0.86, "charge": 0.26}, {"atoms": "Si2–F7", "group": "F", "length_ang": 1.743, "bond_order": 0.46, "charge": -0.65, "hydrogen_bonds_accepted": 0}, {"atoms": "Si2–O8", "group": "O", "length_ang": 1.603, "bond_order": 0.96, "charge": -1.13, "hydrogen_bonds_accepted": 2}]}], "barrier": {"at_25_C_kJ_per_mol": {"ωB97M-V": 76.7, "PBE0-D3(BJ)": 79.3, "r²SCAN-D4": 69.2, "LC-ωPBE-D3(BJ)": 85.4, "CCSD(T)": 84.4, "ωB97M-V in C-PCM": 83.8}, "range_over_the_methods_kJ_per_mol": 16.2, "that_range_as_percent_of_ωB97M-V's_barrier": 21, "by_ωB97M-V_it_runs": "from the separate reactants to saddle 3", "its_parts_by_ωB97M-V_kJ_per_mol": {"energy_in_a_vacuum": 4.7, "the_continuum": 2.3, "zero_point_energy": 9.1, "thermal_enthalpy": -4.4, "minus_T_times_entropy": 65.0}, "the_same_rise_by_the_structures'_B3LYP-D4_kJ_per_mol": 88.9}, "rates": [{"celsius": 25, "barrier_by_ωB97M-V_kJ_per_mol": 76.7, "log10_of_the_rate_per_second_with_1_mol_per_L_of_etchant": {"ωB97M-V": -0.7, "PBE0-D3(BJ)": -1.1, "r²SCAN-D4": 0.7, "LC-ωPBE-D3(BJ)": -2.2, "CCSD(T)": -2.0, "ωB97M-V in C-PCM": -1.9}, "log10_of_the_dilute_rate_constant_from_the_separate_reactants_by_ωB97M-V_L_per_mol_s": -0.7}, {"celsius": 80, "barrier_by_ωB97M-V_kJ_per_mol": 88.5, "log10_of_the_rate_per_second_with_1_mol_per_L_of_etchant": {"ωB97M-V": -0.2, "PBE0-D3(BJ)": -0.6, "r²SCAN-D4": 0.9, "LC-ωPBE-D3(BJ)": -1.5, "CCSD(T)": -1.3, "ωB97M-V in C-PCM": -1.3}}], "net_reaction": {"about": "That bond's reaction with the neutral reagent, between separate molecules in the continuum with no explicit water, each at 1 mol/L but for water, which is pure. Against eight measured equilibria, ωB97M-V's net reactions are 28 kJ/mol (109%) too favourable for the four in which HF replaces a borate's OH, and 6 (47%) off on average for the rest. Against the NBS tables (Wagman et al., J. Phys. Chem. Ref. Data 11, Suppl. 2, 1982), ωB97M-V in SMD hydrates a lone HF 14 kJ/mol (43%) too weakly, and a water 4 kJ/mol (16%) too strongly, which by itself makes the side with HF too high.", "smiles": "F + N[Si](N)([SiH3])N[SiH3] >> N[SiH3] + N[Si](N)(F)[SiH3]", "free_energy_at_25_C_kJ_per_mol": {"ωB97M-V": -82.6, "PBE0-D3(BJ)": -77.0, "r²SCAN-D4": -87.1, "LC-ωPBE-D3(BJ)": -77.0, "CCSD(T)": -79.5, "ωB97M-V in C-PCM": -83.4}, "energy_without_thermal_terms_by_ωB97M-V_kJ_per_mol": -75.5}, "other_saddles_or_held_points": {"about": "These are the structures' own B3LYP-D4 energies, with no thermal terms, above the reactants' complex. None is on the paths above.", "list": [{"between": ["an adduct", "a side reaction's product"], "is_a_saddle": true, "energy_kJ_per_mol": 59.5, "changing_bonds_ang": ["Si–N 2.13", "N–H 1.23", "O–H 1.29"]}, {"between": ["an adduct", "an adduct"], "is_a_saddle": true, "energy_kJ_per_mol": 62.0, "changing_bonds_ang": ["N–H 1.24", "O–H 1.29"]}, {"between": ["the products' complex", "an adduct"], "is_a_saddle": true, "energy_kJ_per_mol": 69.2, "changing_bonds_ang": ["Si–N 2.51"]}, {"between": ["an adduct", "a side reaction's product"], "is_a_saddle": true, "energy_kJ_per_mol": 71.0, "changing_bonds_ang": ["N–Si 1.98", "Si–F 2.36"]}, {"between": ["the reactants' complex", "an adduct"], "is_a_saddle": true, "energy_kJ_per_mol": 81.9, "changing_bonds_ang": ["Si–O 2.14", "F–H 1.23", "O–H 1.13"]}, {"between": ["an adduct", "an adduct"], "is_a_saddle": true, "energy_kJ_per_mol": 89.3, "changing_bonds_ang": ["N–H 1.29", "O–H 1.23"]}, {"between": ["an adduct", "an adduct"], "is_a_saddle": true, "energy_kJ_per_mol": 89.9, "changing_bonds_ang": ["N–H 1.29", "O–H 1.22"]}]}, "starts_in_the_search": 9429, "doubts": ["Some of these results are doubtful; see the notes after them."], "series": ["Si–NHSiH₃, with NH₂ or SiH₃ on the centre, in which what changes is the number of SiH₃ groups on the centre", "Si(SiH₃)(NH₂)₂–NHSiH₃ with each etchant"], "structures_ang": {"the separate cluster": ["N -1.863 0.759 1.102", "Si -0.339 0.239 0.487", "N 1.097 1.177 0.689", "Si 0.111 -1.832 1.507", "N -0.532 0.161 -1.229", "Si 0.711 0.241 -2.428", "H -2.314 1.584 0.705", "H -2.051 0.699 2.101", "H 1.603 1.142 1.572", "H 1.153 2.115 0.291", "H 0.296 -1.729 2.983", "H -1.001 -2.795 1.269", "H 1.352 -2.442 0.951", "H -1.458 -0.099 -1.568", "H 1.833 -0.691 -2.141", "H 0.105 -0.131 -3.733", "H 1.297 1.601 -2.558"], "the reactants' complex": ["N -0.973 -0.283 -2.094", "Si -1.083 -0.568 -0.379", "N -0.409 -2.165 -0.198", "Si -3.316 -0.485 0.363", "N -0.134 0.575 0.478", "Si -0.523 1.686 1.736", "F 2.661 0.649 -0.282", "O 2.477 -1.991 -0.244", "O 1.697 0.620 -2.748", "O 3.239 1.981 1.861", "H -1.462 0.544 -2.440", "H -1.213 -1.070 -2.701", "H -0.711 -2.864 -0.880", "H -0.489 -2.576 0.733", "H -4.078 -1.515 -0.401", "H -3.980 0.824 0.114", "H -3.477 -0.806 1.809", "H 0.862 0.594 0.193", "H -1.986 1.635 1.975", "H 0.167 1.366 3.014", "H -0.148 3.079 1.374", "H 2.606 -1.009 -0.243", "H 1.495 -2.091 -0.265", "H 2.108 0.670 -1.849", "H 0.790 0.276 -2.564", "H 2.864 1.472 2.595", "H 3.017 1.452 1.044"], "saddle 1": ["N -1.187 -1.079 -0.261", "Si -0.498 0.469 -0.701", "N 1.167 0.649 -0.170", "Si -1.020 1.232 -2.845", "N -1.289 1.595 0.402", "Si -0.986 1.894 2.068", "F 0.579 -0.949 -2.267", "O 0.416 -2.610 1.461", "O 1.765 -2.921 -1.081", "O 2.162 -0.536 2.139", "H -2.120 -1.014 0.146", "H -1.187 -1.774 -1.006", "H 1.446 1.625 -0.056", "H 1.827 0.204 -0.807", "H 0.186 1.686 -3.595", "H -1.939 2.418 -2.832", "H -1.714 0.212 -3.679", "H -2.111 2.070 0.028", "H 0.269 2.663 2.307", "H -0.851 0.635 2.852", "H -2.113 2.683 2.629", "H 1.368 -2.913 -0.186", "H -0.192 -2.041 0.912", "H 1.312 -2.162 -1.551", "H 1.895 -0.008 2.906", "H 1.768 -0.066 1.346", "H 1.047 -1.961 1.842"], "intermediate 1": ["N -0.413 0.109 1.564", "Si -0.160 0.632 -0.110", "N 0.052 -0.620 -1.355", "Si -2.576 0.760 -0.557", "N 0.155 2.318 -0.488", "Si 1.678 3.120 -0.439", "F 1.625 0.481 0.227", "O 2.519 -1.944 1.128", "O -0.881 -3.159 -0.786", "O -0.129 -2.661 1.849", "H -1.301 0.365 1.994", "H 0.339 0.348 2.213", "H 2.272 -1.058 0.789", "H -0.516 -0.483 -2.191", "H -3.295 1.861 0.173", "H -3.363 -0.468 -0.195", "H -2.944 0.997 -1.996", "H -0.637 2.899 -0.755", "H 1.437 4.536 -0.841", "H 2.691 2.573 -1.382", "H 2.310 3.160 0.908", "H 1.017 -0.773 -1.656", "H 1.657 -2.313 1.425", "H -0.528 -2.238 -0.990", "H -0.296 -3.763 -1.267", "H -0.417 -3.002 0.973", "H -0.296 -1.678 1.766"], "saddle 2": ["N 1.612 0.872 -0.257", "Si 0.891 -0.140 0.987", "N -0.345 0.431 2.065", "Si 1.800 -2.312 1.227", "N -0.524 -0.714 -0.259", "Si -1.747 -1.819 0.359", "F 2.133 0.380 2.138", "O -0.011 3.230 -0.299", "O -1.676 1.312 -1.238", "O -0.269 1.339 -3.493", "H 2.599 1.092 -0.136", "H 1.429 0.657 -1.235", "H -1.258 0.729 1.734", "H -0.075 0.944 2.900", "H 1.273 -3.346 0.282", "H 3.279 -2.289 1.000", "H 1.623 -2.890 2.594", "H -0.073 -1.132 -1.079", "H -2.233 -2.684 -0.746", "H -2.883 -1.029 0.887", "H -1.221 -2.689 1.438", "H 0.673 2.521 -0.202", "H -0.776 2.690 -0.621", "H -1.113 0.279 -0.721", "H -2.629 1.159 -1.300", "H -0.836 1.342 -2.665", "H 0.356 2.067 -3.360"], "intermediate 2": ["N 1.842 1.075 -0.342", "Si 1.256 0.007 0.915", "N 0.067 0.494 2.077", "Si 2.102 -2.198 0.887", "N -0.315 -0.502 -0.311", "Si -1.500 -1.667 0.335", "F 2.554 0.451 1.986", "O 0.063 3.361 -0.296", "O -1.850 1.682 -1.003", "O -2.235 0.386 -3.224", "H 2.823 1.342 -0.275", "H 1.610 0.883 -1.314", "H 0.381 0.946 2.931", "H -0.860 0.819 1.817", "H 1.495 -3.095 -0.143", "H 3.566 -2.172 0.593", "H 1.960 -2.908 2.193", "H 0.074 -0.848 -1.194", "H -0.841 -2.586 1.286", "H -2.073 -2.446 -0.788", "H -2.563 -0.898 1.015", "H 0.778 2.686 -0.232", "H -0.728 2.788 -0.549", "H -0.861 0.382 -0.570", "H -2.110 0.885 -2.343", "H -2.008 -0.533 -3.024", "H -2.630 1.665 -0.429"], "saddle 3": ["N -0.064 -0.988 2.835", "Si 0.801 -0.870 1.354", "N 0.266 -1.704 -0.066", "Si 1.917 1.141 0.902", "N -1.212 0.744 0.726", "Si -2.811 0.107 1.033", "F 2.052 -1.901 1.743", "O -1.078 0.867 -2.212", "O 2.242 -1.122 -2.137", "O 1.171 0.916 -3.424", "H 0.429 -1.380 3.636", "H -0.733 -0.284 3.129", "H 0.323 -2.723 -0.023", "H -0.604 -1.435 -0.519", "H 1.557 2.162 1.927", "H 1.568 1.708 -0.425", "H 3.398 0.977 0.946", "H -1.049 0.897 -0.284", "H -3.018 0.046 2.499", "H -2.891 -1.251 0.447", "H -3.899 0.933 0.441", "H -1.037 1.630 1.207", "H -1.599 1.609 -2.549", "H 1.840 -0.348 -2.652", "H 1.576 -1.327 -1.443", "H -0.180 0.903 -2.735", "H 1.035 0.691 -4.356"], "the products' complex": ["N -1.512 -0.484 0.441", "Si 0.159 -1.034 0.316", "N -0.631 -2.342 -1.298", "Si 0.796 -3.004 1.446", "N 0.969 2.498 -0.120", "Si 0.898 3.026 1.525", "F 0.613 -0.094 1.712", "O 1.145 -0.376 -0.764", "O 0.024 0.452 -2.978", "O -1.666 1.929 -1.078", "H -2.257 -1.079 0.087", "H -1.685 1.072 -0.573", "H -1.342 -3.032 -1.041", "H -1.025 -1.755 -2.038", "H 2.182 -2.908 1.998", "H 0.769 -4.257 0.632", "H -0.083 -3.275 2.625", "H 0.145 -2.856 -1.721", "H 1.999 2.547 2.405", "H -0.387 2.628 2.148", "H 0.963 4.512 1.499", "H 0.488 0.097 -2.148", "H -0.796 2.307 -0.797", "H -0.669 1.019 -2.591", "H 1.127 1.490 -0.303", "H -1.779 -0.134 1.361", "H 1.553 3.055 -0.744"]}, "notes_on_the_results": {"doubts": ["For saddle 3: the surface is so flat that the vibrations don't confirm it as a saddle."]}, "run_times": ["search by a learned potential (OrbMol-v2) plus a model of solvation (27 atoms): 646 s on 32 vCPUs (AMD EPYC).", "convergence of saddles, with the descents to their ends, by B3LYP-D4 in C-PCM water, in PySCF, 10 runs (27 atoms): 358 to 2,291 s each on 8 vCPUs (AMD EPYC, Intel Xeon).", "relaxation of the lowest candidates by B3LYP-D4 in C-PCM water, in PySCF, 4 runs (27 atoms): 206 to 487 s each on 8 vCPUs (AMD EPYC, Intel Xeon).", "vibrations by B3LYP-D4 in C-PCM water, in PySCF, 8 runs (17 to 27 atoms): 169 to 1,322 s each on 16 vCPUs (AMD EPYC, Intel Xeon).", "search by a learned potential (OrbMol-v2) plus a model of solvation, 3 runs (10 to 17 atoms): 79 to 187 s each on 16 vCPUs (AMD EPYC, Intel Xeon).", "relaxation of the lowest candidates by B3LYP-D4 in C-PCM water, in PySCF, 5 runs (2 to 17 atoms): 12 to 209 s each on 4 vCPUs (AMD EPYC, Intel Xeon).", "vibrations by B3LYP-D4 in C-PCM water, in PySCF, 4 runs (2 to 12 atoms): 7 to 199 s each on 4 vCPUs (AMD EPYC, Intel Xeon).", "search by a learned potential (OrbMol-v2) plus a model of solvation, 2 runs (2 to 7 atoms): 11 to 22 s each on 4 vCPUs (AMD EPYC).", "def2-TZVPD single points in PySCF, in four functionals in SMD water, and in ωB97M-V also in C-PCM and a vacuum, 12 runs (2 to 27 atoms): 11 to 936 s each on 4 vCPUs (AMD EPYC, Intel Xeon)."]}